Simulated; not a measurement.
{"formula": "Mn3ZnGa2", "space_group": "P4/mmm", "property": "orbital make-up of the electronic states", "method": {"name": "r²SCAN, with Löwdin's projections of the states", "program": "our DFT code", "known_error": "In our tests on 61 crystals, our DFT code and VASP agreed within 0.05 eV on a centre and 1 point on a share nine times in ten, but another choice of orbitals often changes a share by 10 to 60% of itself, and typically moves a centre by 0.1 eV, or by 0.3 for an early metal's d and 0.7 for a metal's p."}, "notes": ["Our DFT code projects the states on free atoms' orbitals, made orthogonal by Löwdin's method, and our own script averages over energy, so counts and shares are approximate.", "A shell's centre is the mean energy of the middle 80% of its filled states, over all its element's atoms, and its marks are the means around their 10% and 90% points. Its count includes its share of the bonds, so a formally empty shell has one too.", "In our tests against measurement (in arXiv:1505.05245 and arXiv:2007.11150), r²SCAN put the d states of Zn and Cd 1.6 to 3.2 eV too high.", "Energies are from the Fermi level, and states are counted down to −12 eV, or −17 for Zn 3d, Ga 4s and Ga 4p. A shell may have gaps between its marks, so its centre is a mean and needn't be a level. Weight in a distant band can pull a mark far out, and the centre too.", "Densities of states are of both spins, and are converged to about 5%, except beside narrow peaks and in dips. Those at the Fermi level are averaged over about 0.1 eV, so beside a steep edge they take in its tail.", "The rest of the states lies in shells that aren't named, such as most elements' outer s, or in no orbital, as between the atoms. Most metals' empty p shells aren't projected on, so their neighbours' counts and shares take in part of that weight.", "The remaining notes are on the crystal's structure and ground state.", "r²SCAN can give a metal moments that are too large, or that the real one lacks, and can choose the wrong order.", "r²SCAN's large moments on Mn made several metals' volumes over 5% too large in our tests."], "caution": "The crystal's structure or ground state is in some doubt; see the notes after the results.", "values": {"filled_shells": {"Mn 3d": {"electrons_per_atom": 5.8, "centre_eV": -2.6, "lower_mark_eV": -4.4, "upper_mark_eV": -0.8}, "Zn 3d": {"electrons_per_atom": 9.9, "centre_eV": -7.48, "lower_mark_eV": -7.8, "upper_mark_eV": -7.1}, "Ga 4s": {"electrons_per_atom": 1.2, "centre_eV": -7.2, "lower_mark_eV": -10.3, "upper_mark_eV": -2.8}, "Ga 4p": {"electrons_per_atom": 2.6, "centre_eV": -3.85, "lower_mark_eV": -8.3, "upper_mark_eV": -0.8}}, "states_at_the_fermi_level_per_eV_per_atom": 0.47, "mean_states_per_eV_per_atom_in_ranges_from_the_fermi_level": {"−1.5 to 0 eV": 0.59, "−0.3 to 0 eV": 0.58, "0 to 0.3 eV": 0.47, "0 to 1.5 eV": 0.43}, "shares_at_the_fermi_level_percent": {"Mn 3d": 63, "Ga 4p": 16, "Ga 4s": 1, "the rest": 20}, "states_at_the_fermi_level_per_eV_per_atom_of_its_element": {"Mn 3d": 0.59, "Zn 3d": 0.012, "Ga 4s": 0.014, "Ga 4p": 0.22}}, "structure": {"cell": {"a": 2.796, "c": 10.811}, "sites": [["Mn", "1a", 0, 0, 0], ["Mn", "2g", 0, 0, 0.3331], ["Zn", "1d", 0.5, 0.5, 0.5], ["Ga", "2h", 0.5, 0.5, 0.1674]], "relaxed_in": "r²SCAN", "starting_structure": "a calculated one from the Alexandria database"}, "ground_state": {"method": "r²SCAN", "program": "our DFT code", "energy_above_hull_meV_per_atom": 26, "magnetic_order": "ferrimagnetic"}, "notes_on_the_results": {"notes": ["Within 1.5 eV of the Fermi level the density of states, per eV and atom and averaged over about 0.1 eV, is highest (0.70) at −1.00 eV. Within 1.5 eV of the Fermi level it is lowest (0.39) at +0.75 eV.", "The remaining notes are on the crystal's structure and ground state.", "Against the structure on which the magnetic orders were first compared, the lowest one's relaxation strains the crystal by up to 3.5%."]}, "run_times": {"this_property": ["Our DFT code, r²SCAN single point with density of states (6 atoms, 676 k-points, 3,174-point k-mesh for the density of states, spin-polarised): 19 s on 16 vCPUs (AMD EPYC)."]}}